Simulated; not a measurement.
{"formula": "CaPd3In5", "space_group": "Cmcm", "property": "electric field gradients and quadrupole couplings", "method": {"name": "r²SCAN", "program": "our DFT code", "known_error": "In our tests on 74 crystals, 83 quadrupole couplings of various elements lay typically 10% from the measured ones, and within 25% four times in five, though small ones can be far off."}, "notes": ["The gradients are for atoms at rest. Vzz is the tensor's principal value of largest size. A coupling is the size of eQVzz/h, for the isotope's tabulated quadrupole moment Q (Stone, IAEA, INDC(NDS)-0833, 2021). A site's number counts its element's sites in the structure's order.", "Spin–orbit coupling is left out, which can move the gradients at and beside In. In our tests it moved some heavy elements' by next to nothing, and Bi's in Bi₂Se₃ by over half."], "caution": "Some of these results are doubtful; see the notes after them.", "structure": {"cell": {"a": 4.247, "b": 14.028, "c": 13.913}, "sites": [["Ca", "4c", 0, 0.1697, 0.25], ["Pd", "4c", 0, 0.8504, 0.25], ["Pd", "8f", 0, 0.3941, 0.5476], ["In", "4a", 0, 0, 0], ["In", "8f", 0, 0.2069, 0.5649], ["In", "8f", 0, 0.4381, 0.1501]], "relaxed_in": "r²SCAN", "starting_structure": "a guess, made by putting other elements into a known structure and scaling its cell"}, "values": {"sites": {"Ca": {"Vzz_1e21_V_per_m2": -0.93, "asymmetry": 0.41, "isotope": "43Ca", "quadrupole_coupling_size_MHz": 0.914, "highest_NQR_line_MHz": 0.192}, "Pd1": {"Vzz_1e21_V_per_m2": -5.16, "asymmetry": 0.68, "isotope": "105Pd", "quadrupole_coupling_size_MHz": 82.3, "highest_NQR_line_MHz": 23.0}, "Pd2": {"Vzz_1e21_V_per_m2": -2.86, "asymmetry": 0.15, "isotope": "105Pd", "quadrupole_coupling_size_MHz": 45.7, "highest_NQR_line_MHz": 13.7}, "In1": {"Vzz_1e21_V_per_m2": 19.6, "asymmetry": 0.31, "Vzz_axis": "at 89° to its shortest bond (to Pd)", "isotope": "115In", "quadrupole_coupling_size_MHz": 365, "highest_NQR_line_MHz": 60.4}, "In2": {"Vzz_1e21_V_per_m2": 10.5, "asymmetry": 0.78, "Vzz_axis": "along a", "isotope": "115In", "quadrupole_coupling_size_MHz": 196, "highest_NQR_line_MHz": 31.0}, "In3": {"Vzz_1e21_V_per_m2": -10.7, "asymmetry": 0.01, "Vzz_axis": "at 23° to its shortest bond (to Pd)", "isotope": "115In", "quadrupole_coupling_size_MHz": 200, "highest_NQR_line_MHz": 33.3}}}, "ground_state": {"method": "r²SCAN", "program": "our DFT code", "energy_above_hull_meV_per_atom": 169, "magnetic_order": "none"}, "notes_on_the_results": {"notes": ["By Löwdin's projections, In1's p orbital along the axis of Vzz holds 0.56 electrons, and the two across it 0.76 each on average; In2's p orbital along the axis of Vzz holds 0.62 electrons, and the two across it 0.78 each on average; In3's p orbital along the axis of Vzz holds 0.79 electrons, and the two across it 0.68 each on average. These counts move charge from anions to cations, so they compare only between sites with like neighbours, and to about 0.03 electron. In our tests such counts followed large changes of a gradient, but not always those of about 10%.", "The gradient at Pd1 and Pd2 is what is left of large parts that cancel. In our repeats of gradients over 0.3 × 10²¹ V/m² that passed our other checks, our DFT code's and VASP's sizes differed by over a quarter at 3 of 36 sites of Pd and 12 of 55 of Pt.", "At Ca, Pd1 and Pd2, a coarser mesh of k-points may change the gradient by up to a quarter, or by 0.04 × 10²¹ V/m² where it is small.", "The remaining notes are on the crystal's structure and ground state.", "The crystal's relaxation moved far from the starting structure."]}, "run_times": {"this_property": ["Our DFT code, r²SCAN single point with electric field gradients, 2 runs (18 atoms): 21 s (240 k-points) and 39 s (450 k-points) on 16 vCPUs (Intel Xeon).", "Our DFT code, r²SCAN single point (18 atoms, 240 k-points): 42 s on 16 vCPUs (Intel Xeon).", "Together these used 27 vCPU-minutes."]}}